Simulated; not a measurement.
{"series": "One layer on MoS₂, parallel, on a common lattice", "what_changes": "the upper layer", "about": "These values are gathered from the members' own records, and the series may have further members that aren't given here. A pair of members is compared in the methods that have both. The methods disagree on it if two put it in opposite orders, each by more than any stated margin, and it's otherwise too close to tell if one is within that margin. Signs are counted likewise. A percentage is null where the mean size is within the margin. Agreement between methods doesn't show that they're right.", "quantities": [{"quantity": "the size of the change in the potential's step between the two hollow stackings, in mV", "methods_and_checks": ["Plane-wave PAW DFT in VASP, for free-standing layers with static nuclei, each in its method's own structure. Any values in HSE06 or the RPA are instead single points on the r²SCAN+rVV10 structures. Each layer's type of structure is assumed, and it may never have been made in that form. r²SCAN+rVV10's steps are 10% off measured ones in bilayers and 20% in thicker stacks, for BN and dichalcogenides. It puts MoS₂'s above those of WS₂, MoSe₂ and WSe₂, where the one study of all four puts it lowest. Barriers, binding energies and gaps weren't checked against measurements, and the one wall's width that was is 51% too large. "], "members": [{"member": "MoS₂", "r²SCAN+rVV10": 108.0, "LDA": 168.2, "HSE06-D3(BJ)": 99.4}, {"member": "WS₂", "r²SCAN+rVV10": 107.7, "LDA": 164.9, "HSE06-D3(BJ)": 97.5}, {"member": "boron phosphide", "r²SCAN+rVV10": 23.2, "LDA": 24.3, "HSE06-D3(BJ)": 35.4}], "agreement": {"margin": 1.0, "all methods": {"on_each_member's_sign": {"agree": 3, "disagree": 0}, "on_each_pair's_order": {"agree": 2, "disagree": 0, "too_close_to_tell": 1}}, "LDA against r²SCAN+rVV10": {"on_each_member's_sign": {"agree": 3, "disagree": 0}, "on_each_pair's_order": {"agree": 2, "disagree": 0, "too_close_to_tell": 1}, "mean_difference": 39.5, "mean_absolute_difference_as_percent_of_the_mean_size": 49.6, "mean_absolute_difference_in_changes_between_members_as_percent_of_their_mean_size": 69.7}, "HSE06-D3(BJ) against r²SCAN+rVV10": {"on_each_member's_sign": {"agree": 3, "disagree": 0}, "on_each_pair's_order": {"agree": 2, "disagree": 0, "too_close_to_tell": 1}, "mean_difference": -2.2, "mean_absolute_difference_as_percent_of_the_mean_size": 13.0, "mean_absolute_difference_in_changes_between_members_as_percent_of_their_mean_size": 26.4}}}, {"quantity": "the barrier to sliding out of the lower hollow, in meV per cell"}, {"quantity": "the binding energy, in meV/Å²"}, {"quantity": "the spacing in the lower hollow, in Å", "methods_and_checks": ["Plane-wave PAW DFT in VASP, for free-standing layers with static nuclei, each in its method's own structure. Any values in HSE06 or the RPA are instead single points on the r²SCAN+rVV10 structures. Each layer's type of structure is assumed, and it may never have been made in that form. r²SCAN+rVV10's steps are 10% off measured ones in bilayers and 20% in thicker stacks, for BN and dichalcogenides. It puts MoS₂'s above those of WS₂, MoSe₂ and WSe₂, where the one study of all four puts it lowest. Barriers, binding energies and gaps weren't checked against measurements, and the one wall's width that was is 51% too large. "], "members": [{"member": "MoS₂", "r²SCAN+rVV10": 3.111, "LDA": 2.889}, {"member": "WS₂", "r²SCAN+rVV10": 3.12, "LDA": 2.908}, {"member": "boron phosphide", "r²SCAN+rVV10": 3.368, "LDA": 3.17}], "agreement": {"margin": 0.005, "all methods": {"on_each_member's_sign": {"agree": 3, "disagree": 0}, "on_each_pair's_order": {"agree": 3, "disagree": 0}}, "LDA against r²SCAN+rVV10": {"on_each_member's_sign": {"agree": 3, "disagree": 0}, "on_each_pair's_order": {"agree": 3, "disagree": 0}, "mean_difference": -0.211, "mean_absolute_difference_as_percent_of_the_mean_size": 6.6, "mean_absolute_difference_in_changes_between_members_as_percent_of_their_mean_size": 9.3}}}, {"quantity": "the gap in the hollow that is lower in r²SCAN+rVV10, in eV", "methods_and_checks": ["Plane-wave PAW DFT in VASP, for free-standing layers with static nuclei, each in its method's own structure. Any values in HSE06 or the RPA are instead single points on the r²SCAN+rVV10 structures. Each layer's type of structure is assumed, and it may never have been made in that form. r²SCAN+rVV10's steps are 10% off measured ones in bilayers and 20% in thicker stacks, for BN and dichalcogenides. It puts MoS₂'s above those of WS₂, MoSe₂ and WSe₂, where the one study of all four puts it lowest. Barriers, binding energies and gaps weren't checked against measurements, and the one wall's width that was is 51% too large. "], "members": [{"member": "MoS₂", "r²SCAN+rVV10": 1.3, "LDA": 1.166, "HSE06": 1.715}, {"member": "WS₂", "r²SCAN+rVV10": 1.263, "LDA": 1.252, "HSE06": 1.648}, {"member": "boron phosphide", "r²SCAN+rVV10": 1.007, "LDA": 0.692, "HSE06": 1.244}], "agreement": {"margin": 0.02, "all methods": {"on_each_member's_sign": {"agree": 3, "disagree": 0}, "on_each_pair's_order": {"agree": 2, "disagree": 1}}, "LDA against r²SCAN+rVV10": {"on_each_member's_sign": {"agree": 3, "disagree": 0}, "on_each_pair's_order": {"agree": 2, "disagree": 1}, "mean_difference": -0.153, "mean_absolute_difference_as_percent_of_the_mean_size": 12.9, "mean_absolute_difference_in_changes_between_members_as_percent_of_their_mean_size": 103.8}, "HSE06 against r²SCAN+rVV10": {"on_each_member's_sign": {"agree": 3, "disagree": 0}, "on_each_pair's_order": {"agree": 3, "disagree": 0}, "mean_difference": 0.346, "mean_absolute_difference_as_percent_of_the_mean_size": 29.0, "mean_absolute_difference_in_changes_between_members_as_percent_of_their_mean_size": 60.8}}}]}